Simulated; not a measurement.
{"series": "Co(CH2CHCH2)(CO)3* → Co(CH2CHCH)(CO)3* + H* on CoSi₂(111)", "what_changes": "the layer that covers the face", "about": "These values are gathered from the members' own records, and the series may have further members that aren't given here. A pair of members is compared in the methods that have both. The methods disagree on it if two put it in opposite orders, each by more than any stated margin, and it's otherwise too close to tell if one is within that margin. Signs are counted likewise. A percentage is null where the mean size is within the margin. Agreement between methods doesn't show that they're right.", "quantities": [{"quantity": "the top above the free molecule, in eV", "methods_and_checks": ["Plane-wave PAW DFT. rev-vdW-DF2 made the structures and vibrations, from starts that learned potentials proposed, and r²SCAN+rVV10, optB88-vdW and RPBE are single points on those structures. optB88-vdW is close kin to rev-vdW-DF2, so their agreement shows little. RPBE has no dispersion, so it binds large fragments too weakly, to the slab and to each other. A star marks what is adsorbed. Energies are electronic, with no zero-point energy unless they say so. PET-MAD ran with D3 dispersion. A covered cell keeps its whole layer, and no barrier to getting through that is counted. Against 15 barriers of small molecules on Ru, Rh, Ir and NiAl, derived from measurements (three are those of functionals that match molecular beams, one of them RPBE), the mean absolute error was 0.41 eV (46% of the mean size) in rev-vdW-DF2, 0.50 (55%) in r²SCAN+rVV10, 0.35 (39%) in optB88-vdW and 0.16 (18%) in RPBE. On average rev-vdW-DF2 put the 7 from the gas 0.56 eV (77%) too low, the 5 splittings on the surface 0.29 eV (31%) too low and the 3 recombinations 0.28 eV (22%) too high. In rev-vdW-DF2, 29 differences between them of over 0.2 eV (0.87 on average) were 58% off, and 86% had the right sign. So rev-vdW-DF2 missed our pass mark (0.2 eV and 25%, with differences under 50% off and 85% right in sign). RPBE met it. Trends between faces are barely tested. No measured case had a halogen, a precursor or a large ligand, or was on Mo or a silicide. That check is of clean faces. Among spectators only two values were checked, water's binding among O on Ru and CO's barrier to burning among O on Rh (with 0.44 of a layer, against the measured 0.5), and the mean absolute error was 0.18 eV (20% of the mean size) in rev-vdW-DF2, 0.33 (37%) in r²SCAN+rVV10, 0.18 (21%) in optB88-vdW and 0.27 (30%) in RPBE. These are too few for a pass."], "members": [{"member": "none", "rev-vdW-DF2": -0.58, "r²SCAN+rVV10": -0.97, "optB88-vdW": -0.45, "RPBE": 1.09}, {"member": "N(CH3)2*, 4 in the cell, or 2.7 a nm²", "note": "Its own record lists doubts.", "rev-vdW-DF2": -0.39, "r²SCAN+rVV10": -0.62, "optB88-vdW": -0.47, "RPBE": 1.62}, {"member": "CH3*, 8 in the cell, or 5.4 a nm²", "note": "Its own record lists doubts.", "r²SCAN+rVV10": -0.47, "optB88-vdW": -0.35, "RPBE": 1.87}, {"member": "CH2CHCH2*, 9 in the cell, or 6.1 a nm²", "note": "Its own record lists doubts.", "rev-vdW-DF2": 1.83, "r²SCAN+rVV10": 1.6, "optB88-vdW": 1.61, "RPBE": 3.87}, {"member": "Co*, 9 in the cell, or 6.1 a nm²", "note": "Its own record lists doubts.", "rev-vdW-DF2": -1.49, "r²SCAN+rVV10": -1.47, "optB88-vdW": -1.43, "RPBE": 0.4}, {"member": "I*, 9 in the cell, or 6.1 a nm²", "note": "Its own record lists doubts. ", "rev-vdW-DF2": 1.07, "r²SCAN+rVV10": 0.63, "optB88-vdW": 1.24, "RPBE": 3.01}, {"member": "Cl*, 12 in the cell, or 8.1 a nm²", "note": "Its own record lists doubts. ", "rev-vdW-DF2": 1.59, "r²SCAN+rVV10": 1.73, "optB88-vdW": 1.42, "RPBE": 3.41}, {"member": "H*, 12 in the cell, or 8.1 a nm²", "note": "Its own record lists doubts. ", "r²SCAN+rVV10": -0.45, "optB88-vdW": -0.39, "RPBE": 1.17}, {"member": "Si*, 24 in the cell, or 16.1 a nm²", "note": "Its own record lists doubts.", "rev-vdW-DF2": -0.38, "r²SCAN+rVV10": -0.6, "optB88-vdW": -0.43, "RPBE": 0.65}]}]}